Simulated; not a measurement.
{"formula": "Fe2SbTe3", "space_group": "Pm", "property": "Mössbauer parameters", "of": {"nucleus": "121Sb"}, "method": {"name": "r²SCAN", "program": "dft", "known_error": "In our tests its isomer shifts missed 16 measured ones by 0.5 mm/s on average, and its quadrupole couplings missed 83 measured ones of various elements, three of them Sb's, by 10% in the median."}, "notes": ["The parameters are for atoms at rest. Velocities are for the γ ray of 37.13 keV. The coupling is eQVzz, for the ground level's tabulated quadrupole moment Q of −543 mb (Stone, IAEA, INDC(NDS)-0833, 2021).", "The hyperfine field rests on the calculated magnetic order, leaves out its orbital and dipolar parts, and isn't given as a value. At Sb in Pd₂MnSb it was 15% too large (Phys. Rev. C 13, OSTI 7362589).", "The isomer shift is against InSb, from the density at the nucleus by a straight line that is fitted to the measured shifts of 16 sites. In our tests that line put InSb itself at +0.47 mm/s, and not at zero. How well it ranks similar crystals hasn't been tested.", "Spin–orbit coupling is left out, which can move the gradients at and beside Sb and Te. In our tests it moved some heavy elements' by next to nothing, and Bi's in Bi₂Se₃ by over half.", "The gradients are those of the magnetic state, whose order, uneven filling of the orbitals or slight distortion can give a site a gradient or an asymmetry that the structure's symmetry forbids.", "The remaining notes are on the crystal's structure and ground state.", "r²SCAN can give a metal moments that are too large, or that the real one lacks, and can choose the wrong order."], "caution": "The crystal's structure or ground state is in some doubt; see the notes after the results.", "values": {"sites": {"Sb": {"isomer_shift_mm_per_s": -0.59, "quadrupole_coupling_mm_per_s": -12.37, "Vzz_1e21_V_per_m2": 28.2, "asymmetry": 0.59, "Vzz_axis": "at 80° to its shortest bond (to Fe)", "contact_hyperfine_field_T": null}}}, "structure": {"cell": {"a": 5.342, "b": 3.8, "c": 6.322, "beta": 90.85}, "sites": [["Fe", "1a", 0, 0, 0], ["Fe", "1b", 0.4972, 0.5, 0.5024], ["Sb", "1a", 0.783, 0, 0.3543], ["Te", "1a", 0.2053, 0, 0.6394], ["Te", "1b", 0.2756, 0.5, 0.139], ["Te", "1b", 0.7204, 0.5, 0.8642]], "relaxed_in": "r²SCAN", "starting_structure": "a calculated one from the Materials Project"}, "ground_state": {"method": "r²SCAN", "program": "dft", "energy_above_hull_meV_per_atom": 96, "magnetic_order": "antiferromagnetic", "kind_of_order_is_decided_in_this_method": false}, "notes_on_the_results": {"notes": ["At Sb the calculation gives a contact hyperfine field of size 2.5 T.", "By Löwdin's projections, Sb's valence shell holds 1.74 s and 3.36 p electrons, of which the p orbital along the axis of Vzz holds 0.94 electrons, and the two across it 1.21 each on average. These counts move charge from anions to cations, so they compare only between sites with like neighbours, and to about 0.03 electron. In our tests such counts followed large changes of a gradient, but not always those of about 10%. In a few test crystals an s electron was worth about −19 mm/s of shift, and a p electron +1.", "The remaining notes are on the crystal's structure and ground state.", "The magnetic order is undecided, since the lowest states are too close to rank with confidence."]}, "run_times": {"this_property": ["r²SCAN single point with electric field gradients, 2 runs (12 atoms, spin-polarised): 96 s (336 k-points) and 3.6 min (720 k-points) on 16 vCPUs (Intel Xeon).", "r²SCAN single point (12 atoms, 336 k-points, spin-polarised): 67 s on 16 vCPUs (AMD EPYC).", "Together these used 1.7 vCPU-hours."]}}